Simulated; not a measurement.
{"step": "SiOH* → OH* + Si*", "face": "CsCl-type RuSi(110)", "about": "Part of a network of reactions for the thermal atomic layer deposition of RuSi on itself. The slab was cut from the crystal at rev-vdW-DF2's lattice (a = 2.931 Å), and is 6.3 Å thick, with its lowest 50% of atoms held and Ru and Si outermost. In rev-vdW-DF2 it had the lowest surface energy of 8 endings of 5 low-index faces that aren't polar, each in its smallest cell, at chemical potentials midway between those of the film's equilibria with its two neighbouring solids. In rev-vdW-DF2's tests of this slab with Cl, CO and an adatom, a finer k-mesh than the energies' moved an energy of adsorption by up to 0.03 eV (1.5%), a wider cell (where the site was the same) by 0.02 eV (1.1%), and more held layers by 0.04 eV (2.2%), where the percentages are of those energies' mean size. The film is taken to be this form of the crystal, though it may grow in another, or be amorphous.", "method": "Plane-wave PAW DFT in our DFT code. rev-vdW-DF2 made the structures and vibrations, from starts that learned potentials proposed, and r²SCAN+rVV10, optB88-vdW and RPBE are single points on those structures. optB88-vdW is close kin to rev-vdW-DF2, so their agreement shows little, and RPBE has no dispersion, so it binds large fragments too weakly. A star marks what is adsorbed. Each fragment is alone in its cell on a clean face, where a film that grows is crowded and rough. Energies are electronic, with no zero-point energy unless they say so. The slab is Ru32Si32, with its lowest 32 atoms held, in a cell of 0.97 nm² by 22.5 Å, with a dipole correction. Its k-mesh is 2×2 shifted for structures and 3×3 for energies, which are extrapolated from a Gaussian smearing of 0.2 eV. Each energy had a search for lower electronic states. rev-vdW-DF2's also tested for a magnet, and the other methods have spin only where it found one. Wavenumbers are with the slab held still, so by the reduced mass the stretch of a bond to one of its atoms is too low, by up to about half where that atom is much the lighter. Reactants and products are each at their lowest found, and apart, from runs that aren't among those timed here. Atoms count as bonded within 1.22 times the sum of their covalent radii plus 0.1 Å, and hollows of different stacking aren't told apart.", "search": "The learned potential PET-MAD began 18 scans and 40 guesses with the bonds half made, and refined the lowest, which it also tried at 24 other places. Another learned potential climbed from 32 copies of the lowest tops. DFT tried 1 of the lowest paths, and a lower one may exist. Moves between sites and conformers are taken to be faster than the step. One calculator jumped between all these structures, which is the likely cause of any warning on its trajectory's energy.", "known_errors": ["Against 15 barriers of small molecules on Ru, Rh, Ir and NiAl, derived from measurements (three are those of functionals that match molecular beams, one of them RPBE), the mean absolute error was 0.41 eV (46% of the mean size) in rev-vdW-DF2, 0.50 (55%) in r²SCAN+rVV10, 0.35 (39%) in optB88-vdW and 0.16 (18%) in RPBE. On average rev-vdW-DF2 put the 7 from the gas 0.56 eV (77%) too low, the 5 splittings on the surface 0.29 eV (31%) too low and the 3 recombinations 0.28 eV (22%) too high. In rev-vdW-DF2, 29 differences between them of over 0.2 eV (0.87 on average) were 58% off, and 86% had the right sign. So rev-vdW-DF2 missed our pass mark (0.2 eV and 25%, with differences under 50% off and 85% right in sign). RPBE met it. Trends between faces are barely tested. No measured case had a halogen, a precursor or a large ligand, or was on Mo or a silicide.", "A random 162 steps were searched again on PET-MAD alone, about three times as hard and from another seed. In rev-vdW-DF2 its top was over 0.1 eV lower (about 14% of a typical barrier) in 24, and that much higher in 11. Only 10 of the lower ones were converged saddles that lead to the products, and those were at most 0.5 eV lower.", "As a test of the program alone, VASP made r²SCAN+rVV10 single points on the same structures for 1099 steps of smaller fragments without spin. Its barriers differed from our DFT code's by a mean 0.004 eV (0.6% of their mean size), and by at most 0.03."], "outcome": "In DFT a rough band between a minimum of the reactants and one of the products showed no saddle above both, so the top is the highest minimum on it.", "top_above_the_reactants_eV": {"rev-vdW-DF2": 1.26, "r²SCAN+rVV10": 1.42, "optB88-vdW": 1.21, "RPBE": 1.48, "range": "0.27 eV, 20% of their mean size (0.21 eV without RPBE)"}, "reaction_energy_eV": {"rev-vdW-DF2": 1.07, "r²SCAN+rVV10": 1.27, "optB88-vdW": 0.92, "RPBE": 1.14, "range": "0.35 eV, 32% of their mean size (0.35 eV without RPBE)", "signs": "agree"}, "rates": {"about": "By transition-state theory, at kT/h over the highest in free energy of the top and the two sides, with no tunnelling, diffusion or count of equivalent paths. Where two fragments meet, a constant is per site, and is to be multiplied by both coverages. The adsorbate's atoms vibrate harmonically on a rigid slab, with imaginary modes and those under 50 cm⁻¹ raised to that, which understates the entropy of what is loosely bound.", "°C": [200, 300, 400], "forward": {"rev-vdW-DF2_zero_point_change_to_the_top_eV": -0.02, "rev-vdW-DF2_prefactor_over_the_top_at_300_°C_per_s": "9.6e+12", "log10_rate_constant_per_s": {"rev-vdW-DF2": [-0.3, 2.1, 3.8], "r²SCAN+rVV10": [-2.0, 0.7, 2.6], "optB88-vdW": [0.2, 2.5, 4.1], "RPBE": [-2.6, 0.2, 2.1], "range": [2.8, 2.3, 2.0], "range_without_RPBE": [2.2, 1.8, 1.5]}}, "backward": {"rev-vdW-DF2_zero_point_change_to_the_top_eV": 0.0, "rev-vdW-DF2_prefactor_over_the_top_at_300_°C_per_s": "7.5e+12", "log10_rate_constant_per_s": {"rev-vdW-DF2": [10.8, 11.2, 11.5], "r²SCAN+rVV10": [11.2, 11.6, 11.8], "optB88-vdW": [9.6, 10.3, 10.7], "RPBE": [9.2, 9.9, 10.4], "range": [2.0, 1.7, 1.4], "range_without_RPBE": [1.6, 1.3, 1.1]}}}, "in_rev-vdW-DF2": {"apart": {"SiOH*": "Si to 2 Ru and 2 Si", "OH*": "O to 1 Si", "Si*": "Si to 2 Ru and 2 Si"}, "along_the_path": {"before": {"eV_against_the_top_on_the_structures_mesh": -1.31, "parting_O1–Si3_Å": 1.64, "bonded": "Si to 2 Ru and 2 Si"}, "top": {"eV_against_the_top_on_the_structures_mesh": 0.0, "parting_O1–Si3_Å": 2.9, "bonded": "O to 1 Si; Si to 2 Ru and 2 Si"}, "after": {"eV_against_the_top_on_the_structures_mesh": 0.0, "parting_O1–Si3_Å": 2.9, "bonded": "O to 1 Si; Si to 2 Ru and 2 Si"}}, "at_the_top": {"bonds_to_the_slab_Å": {"O1–Si(s)": [1.77], "Si3–Ru(s)": [2.35, 2.35], "Si3–Si(s)": [2.69, 2.82]}, "own_bonds_Å": {"O1–H2": 0.98}, "bader_charge_e": -0.22, "bader_charges_e": {"O1": -1.31, "H2": 0.55, "Si3": 0.54}, "work_function_eV": {"clean": 5.14, "with_it": 4.88}, "d_band_centre_of_the_bonded_atoms_when_clean_eV": -1.33, "largest_move_of_a_slab_atom_Å": 0.17, "wavenumbers_cm-1": "58 115 181 226 307 494 508 801 3551", "structure_Å": "O1 0.00 0.00 1.74; H2 0.85 0.20 2.18; Si3 -2.06 2.04 1.76; Si(s) -0.11 0.77 0.15; Si(s) -3.66 3.19 -0.07; Ru(s) -1.01 3.13 -0.04; Ru(s) -2.74 0.73 -0.07"}}, "run_times": ["a search for a fragment's poses with the learned potential PET-MAD (67 atoms): 147 s on 16 vCPUs (AMD EPYC).", "a search for a step's saddles with the learned potential PET-MAD (67 atoms): 395 s on 16 vCPUs (AMD EPYC).", "rev-vdW-DF2 search for a saddle and its ends in our DFT code, with the learned potential PET-MAD choosing the steps (67 atoms): 1,531 s on 16 vCPUs (AMD EPYC).", "rev-vdW-DF2 relaxation of a slab in our DFT code (64 atoms): 22 s on 16 vCPUs (AMD EPYC).", "rev-vdW-DF2 single point on a slab in our DFT code, with a search for lower electronic states, 3 runs (64 to 67 atoms): 13 to 227 s each on 16 vCPUs (AMD EPYC).", "r²SCAN+rVV10 single point on a slab in our DFT code, with a search for lower electronic states, 2 runs (64 to 67 atoms): 57 to 107 s each on 16 vCPUs (AMD EPYC).", "optB88-vdW single point on a slab in our DFT code, with a search for lower electronic states, 2 runs (64 to 67 atoms): 25 to 39 s each on 16 vCPUs (AMD EPYC).", "RPBE single point on a slab in our DFT code, with a search for lower electronic states, 2 runs (64 to 67 atoms): 15 to 33 s each on 16 vCPUs (AMD EPYC).", "searches for saddles and their ends with a learned potential, and not DFT (67 atoms): 23 s on one shared H100.", "rev-vdW-DF2 force constants of an adsorbate by finite differences in our DFT code (67 atoms): 276 s on 16 vCPUs (AMD EPYC)."]}